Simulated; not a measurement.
{"property": "hyperfine couplings of a paramagnetic defect, as ESR and ENDOR would see them", "host": "germanium", "formula": "Ge", "defect": "S on a site of Ge next to an interstitial O", "symbol": "S_Ge–O_i", "charge": 1, "spin_S": "1/2", "method": "Every coupling is calculated by DFT, and not measured, in the plane-wave PAW program VASP 6.6.1 (a patched build), with the tensors as in Szász, Hornos, Marsman and Gali (Phys. Rev. B 88, 075202). Each is under its method's name: the screened hybrid HSE06; DD-PBE0, an unscreened hybrid with a share of 1/ε∞ = 0.065 of exact exchange (with ε∞ from HSE06 in our DFT code); the meta-GGA r²SCAN; or the GGA PBEsol. With less exact exchange a trapped carrier tends to spread further. The cell has 216 sites, on the measured lattice (at 298 K, doi:10.1107/S0021889875010965), with one mean-value k-point, a cutoff of 400 eV and the PAW files Ge_GW, O and S_GW. The starting structure and the spin came from an earlier search over sites, shapes and spins, in r²SCAN and HSE06 in our DFT code. HSE06 relaxed it at that spin, aiming at forces under 0.05 eV/Å. Each method was then made self-consistent at that one structure and spin, from HSE06's orbitals. To show the one k-point's error, which is probably smaller in the hybrids, PBEsol was also run on a 2×2×2 Monkhorst–Pack mesh. The contact term includes VASP's perturbative term for the core's polarisation at O, which VASP finds with a GGA's potential in every method. It leaves out the frozen core's polarisation at Ge and S. No quadrupole coupling is given for Ge, as the field gradient there depends too much on the PAW file or on spin–orbit coupling. The calculation is scalar-relativistic, with no spin–orbit coupling, and so has no g shift and no orbital term. It has no vibrations either. Nuclear spins, moments and abundances are from EasySpin's table, after Stone (IAEA INDC(NDS)-0658 and 0650).", "lab_check": "For nuclei other than transition-metal guests' own, the method passed its check against 73 measured couplings of 45 centres: HSE06's median error in a coupling's size was 7%, with 65 within 30%. DD-PBE0's was 7%, r²SCAN's 10% and PBEsol's 19%. HSE06's median error in 16 measured quadrupole couplings' sizes was 8%, and 58 of 71 centres had the point group of their source's model. Signs weren't checked, and many of the measured values were read from abstracts or from others' tables. Another 8 measured centres have no finished calculation.", "known_error": "In tests in HSE06 on a few centres, the largest coupling of the atom with the most spin changed by up to 7% in a cell twice as large (5 centres, in SiC, AlN, Si₃N₄ and HfO₂), by up to 3% with a higher cutoff and finer grids (9 centres), and by under 1% when relaxed further (10). In the first two of those tests, weaker couplings changed by up to 11% and 6%. All of those were at the Γ point. For five more centres in smaller cells of InGaZnO₄, In₂O₃ and ZnO, three of them at a mean-value point, the higher cutoff and finer grids changed none by over 4%. In narrower gaps the spin reaches further, and the errors are larger: for Se⁺ in Si, in PBEsol, 512 sites on a mesh changed the nearest Si's coupling by about 20%, and a weaker one by over a factor of two. Each PAW file was tested on a few small radicals or free ions, against all-electron X2C in PySCF in the same functional, with the coupling's operator by our own code. Each isotope below has VASP's error in a for the worst test with s-like spin, and for the worst with pure p or d spin, whose a comes from polarisation alone, where there was such a test. Those errors are percentages of the all-electron HSE06 value, and a positive one lies on the side away from zero. With p or d spin, much of r²SCAN's and PBEsol's difference from HSE06 in a is this error in the core's treatment, so b and the atoms' spins compare the functionals more fairly. The field gradients weren't tested in that way. Quadrupole couplings of B, Zn, Ga, Ge and In may be somewhat off. Searching 61 defects again, with three times the random moves, found a lower state at 7 of their 183 stable charges (4%).", "definitions": "Couplings are for H = S·A·I, with the state's whole spin S, and include the sign of the isotope's magnetic moment. The isotropic part a is the contact term. The axial part b is half of the dipolar principal value of largest size, so an axial tensor has a + 2b along its axis and a − b across it. At g = 2, 28.0 MHz splits a line by 1 mT. Vzz is the electric field gradient's principal value of largest size, and η is |Vxx − Vyy|/|Vzz|. In the methods other than HSE06, b and Vzz are from the principal values whose axes lie nearest to HSE06's. An atom's spin is the net spin, in electrons, of all the space that is nearer to it than to any other atom, so a vacancy's is shared among its neighbours. The parts by angular momentum are those within its PAW sphere, which misses much of a diffuse orbital and can take in some of a neighbour's. Places are in Å from the defect's middle. They and the axes are in the Cartesian frame of the primitive cell below. A small v is a vacancy.", "notes": ["In PBEsol on the mesh a level is partly filled, or a filled one lies above an empty one, so there the state isn't a gapped ground state at this spin."], "structure_in_HSE06": {"in_words": "One O lies between the sites, with 2 Ge at 1.76 to 1.80 Å. One S lies 0.41 Å from a 4-fold site of Ge, with 4 Ge at 2.34 to 2.88 Å and 1 O at 2.82 Å. Those two atoms are 2.82 Å apart. Of the host's other atoms, these have drawn apart: Ge–Ge from 2.45 to 3.31 Å.", "atoms_as_element_x_y_z_spin": ["O -1.06 -0.93 -0.03 0.01", "S 1.06 0.93 0.03 0.08", "Ge -0.38 -0.30 1.47 0.01", "Ge -2.32 -2.13 -0.50 0.00", "Ge 2.33 2.38 1.35 0.03", "Ge 2.20 -0.56 -1.57 0.03", "Ge -0.78 2.34 -1.69 0.43", "Ge -0.73 -3.48 -1.72 0.00", "Ge -3.65 -0.53 -1.74 0.00"]}, "spin_on_all_atoms_by_element": {"HSE06": {"Ge": 0.91, "O": 0.01, "S": 0.08}, "DD-PBE0": {"Ge": 0.92, "O": 0.01, "S": 0.07}, "r²SCAN": {"Ge": 0.91, "O": 0.01, "S": 0.08}, "PBEsol": {"Ge": 0.93, "O": 0.01, "S": 0.06}, "PBEsol on the mesh": {"Ge": 0.94, "O": 0.01, "S": 0.06}}, "isotopes": {"³³S": {"I": "3/2", "γ/2π_MHz/T": 3.272, "Q_barn": -0.0678, "natural_abundance_percent": 0.76, "tests_on_radicals": {"with s-like spin": {"all_electron_a_in_HSE06_MHz": 230, "VASP's_error_percent": {"HSE06": 1, "r²SCAN": -3, "PBEsol": 3}}, "with pure p spin": {"all_electron_a_in_HSE06_MHz": 34.3, "VASP's_error_percent": {"HSE06": -1, "r²SCAN": -18, "PBEsol": 18}}, "VASP's_error_in_b_in_HSE06_percent": 0}}, "¹⁷O": {"I": "5/2", "γ/2π_MHz/T": -5.774, "Q_barn": -0.0256, "natural_abundance_percent": 0.038, "tests_on_radicals": {"with s-like spin": {"all_electron_a_in_HSE06_MHz": -275, "VASP's_error_percent": {"HSE06": 3, "r²SCAN": 15, "PBEsol": 6}}, "with pure p spin": {"all_electron_a_in_HSE06_MHz": -58.8, "VASP's_error_percent": {"HSE06": 5, "r²SCAN": 69, "PBEsol": 19}}, "VASP's_error_in_b_in_HSE06_percent": 2}}, "⁷³Ge": {"I": "9/2", "γ/2π_MHz/T": -1.49, "Q_barn": -0.19, "natural_abundance_percent": 7.73, "tests_on_radicals": {"with s-like spin": {"all_electron_a_in_HSE06_MHz": -209, "VASP's_error_percent": {"HSE06": 1, "r²SCAN": -2, "PBEsol": 1}}, "with pure p spin": {"all_electron_a_in_HSE06_MHz": -60.2, "VASP's_error_percent": {"HSE06": -3, "r²SCAN": -14, "PBEsol": 0}}, "VASP's_error_in_b_in_HSE06_percent": 1}}}, "about_the_shells": "No symmetry was imposed on the runs. The approximate point group has those of the crystal's operations that keep the nearby atoms within 0.07 Å (0.2 Å in a flexible network, if its bonds match), and the main spins and their couplings within 15%, in HSE06 or on a mesh if one was run. Spins and tensors are averaged over it, since the supercell and its k-point often have less symmetry than the defect. Where they split like nuclei by more than that, the group found is too low. A shell is the nuclei of one element that lie about as far from the defect's middle and whose principal values match within about 5% of the largest, by symmetry or by chance. Its values are their mean, and its place, neighbours and axis are those of one of them. Only the defect's own atoms, those with the most spin and the most strongly coupled are given, and none that lies nearly as close to the defect's image in the next cell. The values are for one frozen structure, whose spin can be gathered on fewer atoms than ESR finds. A real centre that hops or tunnels between like distortions shows their average, and one on another of the host's sites may differ.", "approximate_point_group": "C1", "shells": [{"nucleus": "³³S", "count": 1, "role": "the defect's own", "place_Å": "1.06 0.93 0.03", "from_the_nearest_atom_with_the_most_spin_Å": 2.88, "neighbours": "3 Ge at 2.34 to 2.47 Å", "spin_on_each_atom": {"HSE06": 0.083, "DD-PBE0": 0.072, "r²SCAN": 0.082, "PBEsol": 0.064, "PBEsol on the mesh": 0.059}, "spin_in_its_sphere_in_HSE06": {"s": 0.029, "p": 0.026, "d": 0.003}, "isotropic_a_MHz": {"HSE06": 158, "DD-PBE0": 159, "r²SCAN": 169, "PBEsol": 149, "PBEsol on the mesh": 140}, "axial_b_MHz": {"HSE06": 4.36, "DD-PBE0": 3.48, "r²SCAN": 4.19, "PBEsol": 2.79, "PBEsol on the mesh": 1.91}, "principal_values_in_HSE06_MHz": [167, 154, 153], "axis_of_b_in_HSE06": "0.39 -0.57 0.72", "quadrupole_coupling_eQVzz/h_MHz": {"HSE06": 15.5, "DD-PBE0": 13.5, "r²SCAN": 14.5, "PBEsol": 12.2, "PBEsol on the mesh": 11.4}, "η_in_HSE06": 0.4}, {"nucleus": "¹⁷O", "count": 1, "role": "the defect's own", "place_Å": "-1.06 -0.93 -0.03", "from_the_nearest_atom_with_the_most_spin_Å": 3.68, "neighbours": "2 Ge at 1.76 to 1.80 Å", "spin_on_each_atom": {"HSE06": 0.005, "DD-PBE0": 0.006, "r²SCAN": 0.005, "PBEsol": 0.006, "PBEsol on the mesh": 0.005}, "spin_in_its_sphere_in_HSE06": {"p": 0.002}, "isotropic_a_MHz": {"HSE06": -1.63, "DD-PBE0": -2.26, "r²SCAN": -1.8, "PBEsol": -2.78, "PBEsol on the mesh": -1.19}, "core's_part_of_a_in_HSE06_MHz": 0.29, "axial_b_MHz": {"HSE06": -0.53, "DD-PBE0": -0.57, "r²SCAN": -0.58, "PBEsol": -0.59, "PBEsol on the mesh": -0.58}, "principal_values_in_HSE06_MHz": [-2.68, -1.18, -1.02], "axis_of_b_in_HSE06": "0.03 -0.59 0.81", "quadrupole_coupling_eQVzz/h_MHz": {"HSE06": -7.01, "DD-PBE0": -6.72, "r²SCAN": -6.68, "PBEsol": -6.53, "PBEsol on the mesh": -6.5}, "η_in_HSE06": 0.67}, {"nucleus": "⁷³Ge", "count": 1, "role": "the one with the most spin in HSE06", "place_Å": "-0.78 2.34 -1.69", "neighbours": "3 Ge at 2.43 to 2.45 Å", "spin_on_each_atom": {"HSE06": 0.425, "DD-PBE0": 0.333, "r²SCAN": 0.401, "PBEsol": 0.258, "PBEsol on the mesh": 0.237}, "spin_in_its_sphere_in_HSE06": {"s": 0.052, "p": 0.198, "d": -0.001}, "isotropic_a_MHz": {"HSE06": -179, "DD-PBE0": -132, "r²SCAN": -162, "PBEsol": -103, "PBEsol on the mesh": -84.6}, "axial_b_MHz": {"HSE06": -20.3, "DD-PBE0": -16.1, "r²SCAN": -19.7, "PBEsol": -12.5, "PBEsol on the mesh": -11.4}, "principal_values_in_HSE06_MHz": [-220, -159, -159], "axis_of_b_in_HSE06": "-0.56 0.59 -0.58"}, {"nucleus": "⁷³Ge", "count": 1, "place_Å": "-3.55 2.32 -4.47", "from_the_nearest_atom_with_the_most_spin_Å": 3.92, "neighbours": "4 Ge at 2.44 to 2.45 Å", "spin_on_each_atom": {"HSE06": 0.035, "DD-PBE0": 0.031, "r²SCAN": 0.033, "PBEsol": 0.028, "PBEsol on the mesh": 0.022}, "spin_in_its_sphere_in_HSE06": {"s": 0.007, "p": 0.011, "d": 0.002}, "isotropic_a_MHz": {"HSE06": -24.4, "DD-PBE0": -23.3, "r²SCAN": -24.5, "PBEsol": -21.4, "PBEsol on the mesh": -14.0}, "axial_b_MHz": {"HSE06": -1.53, "DD-PBE0": -1.27, "r²SCAN": -1.53, "PBEsol": -1.05, "PBEsol on the mesh": -0.88}, "principal_values_in_HSE06_MHz": [-27.5, -23.3, -22.5], "axis_of_b_in_HSE06": "-0.46 0.72 -0.52"}, {"nucleus": "⁷³Ge", "count": 1, "place_Å": "-3.54 5.16 -1.63", "from_the_nearest_atom_with_the_most_spin_Å": 3.94, "neighbours": "4 Ge at 2.44 to 2.45 Å", "spin_on_each_atom": {"HSE06": 0.03, "DD-PBE0": 0.028, "r²SCAN": 0.029, "PBEsol": 0.025, "PBEsol on the mesh": 0.021}, "spin_in_its_sphere_in_HSE06": {"s": 0.006, "p": 0.01, "d": 0.002}, "isotropic_a_MHz": {"HSE06": -20.3, "DD-PBE0": -20.2, "r²SCAN": -20.6, "PBEsol": -19.1, "PBEsol on the mesh": -13.3}, "axial_b_MHz": {"HSE06": -1.33, "DD-PBE0": -1.13, "r²SCAN": -1.34, "PBEsol": -0.95, "PBEsol on the mesh": -0.81}, "principal_values_in_HSE06_MHz": [-22.9, -19.3, -18.6], "axis_of_b_in_HSE06": "0.47 -0.52 0.71"}, {"nucleus": "⁷³Ge", "count": 1, "place_Å": "-4.95 0.90 -5.88", "from_the_nearest_atom_with_the_most_spin_Å": 6.08, "neighbours": "4 Ge at 2.44 to 2.45 Å", "spin_on_each_atom": {"HSE06": 0.023, "DD-PBE0": 0.022, "r²SCAN": 0.023, "PBEsol": 0.02, "PBEsol on the mesh": 0.017}, "spin_in_its_sphere_in_HSE06": {"s": 0.005, "p": 0.009}, "isotropic_a_MHz": {"HSE06": -17.7, "DD-PBE0": -18.9, "r²SCAN": -18.5, "PBEsol": -18.7, "PBEsol on the mesh": -14.8}, "axial_b_MHz": {"HSE06": -1.06, "DD-PBE0": -0.93, "r²SCAN": -1.08, "PBEsol": -0.78, "PBEsol on the mesh": -0.65}, "principal_values_in_HSE06_MHz": [-19.8, -16.8, -16.5], "axis_of_b_in_HSE06": "0.57 0.69 0.44"}, {"nucleus": "⁷³Ge", "count": 1, "place_Å": "-4.94 6.57 -0.21", "from_the_nearest_atom_with_the_most_spin_Å": 6.11, "neighbours": "4 Ge at 2.44 to 2.45 Å", "spin_on_each_atom": {"HSE06": 0.021, "DD-PBE0": 0.02, "r²SCAN": 0.021, "PBEsol": 0.018, "PBEsol on the mesh": 0.016}, "spin_in_its_sphere_in_HSE06": {"s": 0.004, "p": 0.008}, "isotropic_a_MHz": {"HSE06": -15.5, "DD-PBE0": -17.2, "r²SCAN": -16.4, "PBEsol": -17.5, "PBEsol on the mesh": -13.5}, "axial_b_MHz": {"HSE06": -0.96, "DD-PBE0": -0.85, "r²SCAN": -0.97, "PBEsol": -0.7, "PBEsol on the mesh": -0.58}, "principal_values_in_HSE06_MHz": [-17.4, -14.7, -14.4], "axis_of_b_in_HSE06": "-0.58 0.42 0.70"}, {"nucleus": "⁷³Ge", "count": 1, "caution": "Some of these results are doubtful; see the notes after them.", "place_Å": "-2.16 0.89 -3.07", "from_the_nearest_atom_with_the_most_spin_Å": 2.43, "neighbours": "4 Ge at 2.43 to 2.45 Å", "spin_on_each_atom": {"HSE06": 0.041, "DD-PBE0": 0.035, "r²SCAN": 0.035, "PBEsol": 0.029, "PBEsol on the mesh": 0.026}, "spin_in_its_sphere_in_HSE06": {"s": 0.002, "p": 0.009, "d": 0.004}, "isotropic_a_MHz": {"HSE06": -7.9, "DD-PBE0": -8.12, "r²SCAN": -9.26, "PBEsol": -7.91, "PBEsol on the mesh": -3.5}, "axial_b_MHz": {"HSE06": -1.52, "DD-PBE0": -1.25, "r²SCAN": -1.4, "PBEsol": -1.0, "PBEsol on the mesh": -0.9}, "principal_values_in_HSE06_MHz": [-10.9, -6.86, -5.9], "axis_of_b_in_HSE06": "0.55 0.64 0.53", "notes_on_the_results": {"caution": ["Between the one k-point and the mesh, PBEsol differs by over a third in this shell's largest hyperfine coupling, so every method is rough there."]}}], "agreement_between_methods": {"about": "Each is against HSE06. The overlap is 1 − Σ|s − s′|/Σ(|s| + |s′|) over all atoms, and is 1 where their spins are the same. The counts and the mean are over the shells above that have a principal value of 5 MHz or more in HSE06, and the mean is of the changes' sizes, in the principal value whose axis lies nearest to that of HSE06's largest.", "DD-PBE0": {"overlap_of_the_atoms'_spins": 0.87, "shells_with_the_same_sign_of_a": "7 of 7", "same_strongest_shell": false, "mean_change_in_the_largest_principal_value_percent": 7}, "r²SCAN": {"overlap_of_the_atoms'_spins": 0.95, "shells_with_the_same_sign_of_a": "7 of 7", "same_strongest_shell": true, "mean_change_in_the_largest_principal_value_percent": 5}, "PBEsol": {"overlap_of_the_atoms'_spins": 0.76, "shells_with_the_same_sign_of_a": "7 of 7", "same_strongest_shell": false, "mean_change_in_the_largest_principal_value_percent": 13}}, "host_crystal": {"space_group": "Fd-3m", "primitive_cell_Å": ["0.0000 2.8289 -2.8289", "-2.8285 -2.8288 0.0000", "0.0000 2.8289 2.8289"], "supercell_matrix": [[3, 6, 3], [3, 0, 3], [3, 0, -3]], "nearest_image_Å": 17}, "run_times": ["a rough start in PBEsol or PBEsol+U, an HSE06 relaxation, and the couplings in HSE06 and then in the three other methods, and in PBEsol on a mesh, in VASP (217 atoms): 16,704 s on 32 vCPUs (AMD EPYC)."]}